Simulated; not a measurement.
{"formula": "NbO(PO4)", "space_group": "P4/n", "property": "effective masses", "method": {"name": "r²SCAN without spin–orbit coupling or phonons, as the bare bands' conductivity masses, averaged over each edge's carriers at 300 K", "program": "The DFT code and BoltzTraP2 26.3.1", "known_error": "In our tests against HSE06 with spin–orbit coupling, r²SCAN's mean masses were 8% off for the electrons of 12 semiconductors and 13% off for the holes of nine, which were mostly too light."}, "notes": ["A carrier's mass is the harmonic mean over directions.", "The distance to the next band is the least at one k-point, among the states within 0.1 eV of the edge.", "The remaining notes are on the crystal's structure and ground state.", "In a wide-gap oxide of Ti, V, Nb, Ta, Mo or W, the gap in r²SCAN is typically 0 to 15% below the measured edge of absorption, by our tests."], "caution": "Some of these results are doubtful; see the notes after them.", "structure": {"origin_choice": 2, "cell": {"a": 6.419, "c": 4.103}, "sites": [["Nb", "2c", 0.25, 0.25, 0.2813], ["P", "2a", 0.25, 0.75, 0], ["O", "2c", 0.25, 0.25, 0.7097], ["O", "8g", 0.0561, 0.73, 0.786]], "relaxed_in": "r²SCAN", "starting_structure": "a measured one from the Crystallography Open Database"}, "values": {"electron_mass_mₑ": 2.6, "electron_masses_by_direction_mₑ": {"in the ab plane": 2.0, "along c": 7.9}, "electron_density_of_states_mass_mₑ": 5.0, "effective_density_of_conduction_states_at_300_K_per_cm3": 2.8e+20, "conduction_bottom_at": "M", "distance_to_the_next_conduction_band_eV": 0.0, "hole_mass_mₑ": 2.5, "hole_masses_by_direction_mₑ": {"in the ab plane": 3.0, "along c": 2.0}, "hole_density_of_states_mass_mₑ": 6.9, "effective_density_of_valence_states_at_300_K_per_cm3": 4.6e+20, "valence_top_at": "Γ", "distance_to_the_next_valence_band_eV": 0.0}, "ground_state": {"method": "r²SCAN", "program": "dft", "energy_above_hull_meV_per_atom": 0, "magnetic_order": "none"}, "notes_on_the_results": {"notes": ["Two bands meet at the conduction bottom.", "HSE06 puts the valence top at R, so the holes' masses may differ from these."]}, "run_times": {"this_property": ["r²SCAN single point with band energies, 2 runs (14 atoms, 54 k-points): 4 s (bands at 1 k-point) and 11 s (bands at 49 k-points) on 4 vCPUs (Intel Xeon).", "r²SCAN single point with band energies, 4 runs (14 atoms, 54 k-points): from 9 s (bands at 289 k-points) to 17 s (bands at 320 k-points) on 16 vCPUs, summing to 45 s.", "BoltzTraP2, band interpolation and Boltzmann transport (14 atoms, 9 bands, 563 irreducible k-points): 10 s on 4 vCPUs (AMD EPYC).", "Together these used 14 vCPU-minutes."]}}